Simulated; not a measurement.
{"formula": "Y3VB7", "space_group": "Cmcm", "property": "magnetic moments under pressure", "method": {"name": "r²SCAN, from cells of slightly less and more volume with the shape and atoms relaxed, at 0 K", "program": "dft", "known_error": "In our tests of r²SCAN on three strongly magnetic metals, the net moment's fall with pressure was within 12% of the measured one in two of them, but three times too small in YFe₂, and in 29 crystals whose d ln m/d ln V was 1 or more, another meta-GGA found no magnetic order in half, and typically differed by a factor of two in the rest."}, "caution": "The crystal's structure or ground state is in some doubt; see the notes after the results.", "values": {"log_moment_slope_with_log_volume": null, "hydrostatic_bulk_modulus_GPa": 166}, "structure": {"cell": {"a": 3.44, "b": 15.934, "c": 9.426}, "sites": [["Y", "4c", 0, 0.2423, 0.25], ["Y", "8f", 0, 0.1058, 0.5596], ["V", "4c", 0, 0.053, 0.25], ["B", "4c", 0, 0.4591, 0.25], ["B", "8f", 0, 0.2733, 0.5323], ["B", "8f", 0, 0.3682, 0.6496], ["B", "8f", 0, 0.479, 0.5954]], "relaxed_in": "r²SCAN", "starting_structure": "a calculated one from the Alexandria database"}, "ground_state": {"method": "r²SCAN", "program": "dft", "energy_above_hull_meV_per_atom": 5, "magnetic_order": "ferromagnetic", "kind_of_order_is_decided_in_this_method": false}, "notes_on_the_results": {"notes": ["With 2% less and more volume (steps of 0.02 in ln V), and the shape and atoms relaxed, in the same magnetic order, the pressure changes by +3.44 and −3.18 GPa, which is a bulk modulus of 166 GPa. Each 1% of volume changes a by 0.34%, b by 0.36% and c by 0.30%.", "The moments are too weak for a slope, at 0.041 μB per atom. From the squeezed cell to the stretched one, the integral of the spin density's size is 0.041, 0.041 and 0.041 μB per atom.", "The remaining notes are on the crystal's structure and ground state.", "The magnetic order is undecided, since a rougher run with opposed spins, which are slight within the atomic spheres, ended near or below parallel spins and wasn't followed up. DFT often gives a metal weak moments that the real one lacks, so this one's may not be real."]}, "run_times": {"this_property": ["r²SCAN relaxation in a fixed cell, 6 runs (22 atoms, 432 k-points, spin-polarised): from 33 s (3 steps) to 98 s (4 steps) on 16 vCPUs, summing to 6.8 min."]}}